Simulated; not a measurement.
{"formula": "CoTi4(PO4)6", "space_group": "R-3", "property": "effective masses", "method": {"name": "r²SCAN+U without spin–orbit coupling or phonons, as the bare bands' conductivity masses, averaged over each edge's carriers at 300 K", "program": "The DFT code and BoltzTraP2 26.3.1"}, "notes": ["A carrier's mass is the harmonic mean over directions.", "The distance to the next band is the least at one k-point, among the states within 0.1 eV of the edge.", "The masses are averaged over magnetic domains.", "A density-of-states mass is that of one band with both spins which would hold as many carriers.", "The moments are held in their order, which a real crystal may have lost at 300 K. Another order, even of nearly the same energy, can halve or double a heavy mass.", "These masses can depend strongly on the U, and with the same U two codes differed by a quarter in one of our tests. Real carriers in such a crystal may hop as small polarons, which are left out.", "The remaining notes are on the crystal's structure and ground state.", "In our tests on oxides, the gap in r²SCAN with a U missed measured ones by 0.5 eV on average, and was about as often too wide as too narrow.", "r²SCAN+U can choose the wrong magnetic order, or give one to a crystal that really has none."], "caution": "Some of these results are doubtful; see the notes after them.", "values": {"electron_mass_mₑ": 26, "electron_masses_by_direction_mₑ": {"in the ab plane": 24, "along c": 29}, "electron_density_of_states_mass_mₑ": 17, "effective_density_of_conduction_states_at_300_K_per_cm3": 1.7e+21, "conduction_bottom_at": "Γ", "distance_to_the_next_conduction_band_of_its_spin_eV": 0.0, "distance_to_the_conduction_bottom_of_the_other_spin_eV": 0.0, "hole_mass_mₑ": 2.2, "hole_masses_by_direction_mₑ": {"in the ab plane": 1.5, "along c": 18}, "hole_density_of_states_mass_mₑ": 2.4, "effective_density_of_valence_states_at_300_K_per_cm3": 9.1e+19, "valence_top_at": "Γ", "distance_to_the_next_valence_band_of_its_spin_eV": 0.11, "distance_to_the_valence_top_of_the_other_spin_eV": 0.02}, "structure": {"cell": {"a": 8.581, "c": 20.625}, "sites": [["Co", "3a", 0, 0, 0], ["Ti", "6c", 0, 0, 0.1459], ["Ti", "6c", 0, 0, 0.3683], ["P", "18f", 0.0076, 0.292, 0.7462], ["O", "18f", 0.0117, 0.1922, 0.8079], ["O", "18f", 0.0102, 0.1914, 0.6866], ["O", "18f", 0.0219, 0.1965, 0.4187], ["O", "18f", 0.0277, 0.8434, 0.9233]], "relaxed_in": "r²SCAN+U (U = 2.3 eV on Co and 1.4 eV on Ti)", "starting_structure": "a calculated one from the Materials Project"}, "ground_state": {"method": "r²SCAN+U", "program": "dft", "energy_above_hull_meV_per_atom": 0, "magnetic_order": "ferromagnetic", "kind_of_order_is_decided_in_this_method": false}, "notes_on_the_results": {"notes": ["The remaining notes are on the crystal's structure and ground state.", "The magnetic order is undecided, since the lowest states are too close to rank with confidence. The spins lie 8.5 Å or more apart and hardly couple, so they would be paramagnetic at all but the lowest temperatures."], "on_the_method": {"known_error": "We have no test on magnets or on bands as narrow as its electrons', whose masses depend strongly on the functional and the U, and whose real carriers often hop as small polarons."}}, "run_times": {"this_property": ["r²SCAN+U single point with band energies, 6 runs (35 atoms, 144 k-points, spin-polarised): from 72 s (bands at 1 k-point) to 3.3 min (bands at 207 k-points) on 16 vCPUs (AMD EPYC), summing to 14 min.", "BoltzTraP2, band interpolation and Boltzmann transport (35 atoms, 27 bands, 535 irreducible k-points): 11 s on 4 vCPUs (Intel Xeon).", "Together these used 3.8 vCPU-hours."]}}